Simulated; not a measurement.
{"formula": "Ca10Bi3Sb3", "space_group": "P-62m", "property": "relaxed structure and formation energy", "method": {"name": "r²SCAN+rVV10", "program": "our DFT code", "known_error": "On compounds with a large volume per atom in our tests, it missed measured formation enthalpies by 0.06 eV per atom and volumes by 1.7% on average. Its competing phases and elements may have used any of our builds. Put on one zero, their energies agreed within 0.13 meV per atom in nine of ten, but about one magnetic run in fifty ended in another state."}, "notes": ["A learned potential took the relaxation's first steps, and DFT finished it. No distortion of lower symmetry was looked for, except any that an order of spins or orbitals brings, so the crystal may be unstable against one.", "The values with spin–orbit coupling rest on a further run, with no atom moved and the spins started along c. All the others leave it out. In our tests on six compounds, our DFT code and VASP differed by 0.01 eV per atom on average in the coupling's effect on the formation energy.", "The hull is built from a list of measured and predicted phases of these elements, in the same method. Most of those were relaxed by a learned potential and then loosely by DFT, which in a few left the potential's cell as it was.", "Without spin–orbit coupling, which lowers free atoms of Tl, Pb, Bi and Po, the cohesive energy is too high.", "A label such as Ca1 counts that element's sites, in the structure's order.", "The formation energy is relative to fcc Ca, rhombohedral Bi and rhombohedral Sb.", "Our list of phases has no other structure of this formula, so none was compared."], "caution": "Some of these results are doubtful; see the notes after them.", "values": {"formation_energy_eV_per_atom": -1.11, "energy_above_hull_meV_per_atom": 12, "cohesive_energy_eV_per_atom": 3.5, "band_gap_eV": 0.0, "states_at_fermi_level_per_eV_per_atom": 0.1, "unenhanced_sommerfeld_coefficient_mJ_per_K2_per_mol_of_atoms": 0.23, "density_g_per_cm3": 4.63, "volume_Å3_per_atom": 31.25, "magnetic_order": "ferromagnetic", "kind_of_order_is_decided_in_this_method": false, "net_moment_μB_per_formula_unit": 1.88, "formation_energy_with_spin_orbit_eV_per_atom": -1.098, "band_gap_with_spin_orbit_eV": 0.0, "states_at_fermi_level_with_spin_orbit_per_eV_per_atom": 0.09, "dimensions_of_bonding": 3, "is_polar": false, "nearest_neighbours_Å": {"Ca–Sb": 3.1, "Ca–Bi": 3.11}, "neighbours": {"Ca1": "3 Bi (2 at 3.11 and 1 at 3.27 Å), 2 Sb at 3.72 Å and 6 Ca (4 at 3.89 and 2 at 3.94 Å)", "Ca2": "3 Sb (2 at 3.10 and 1 at 3.27 Å), 2 Bi at 3.72 Å and 6 Ca (4 at 3.87 and 2 at 3.95 Å)", "Ca3": "3 Sb at 3.30 Å, 3 Bi at 3.32 Å and 8 Ca at 3.46 to 3.89 Å", "Bi": "9 Ca (7 at 3.11 to 3.32 and 2 at 3.72 Å)", "Sb": "9 Ca (7 at 3.10 to 3.30 and 2 at 3.72 Å)"}, "lowest_mixture_of_other_formulas": [{"formula": "Ca5Bi3", "space_group": "Pnma", "share_of_atoms": 0.5, "formation_energy_eV_per_atom": -1.048, "structure_is_from": "the Materials Project"}, {"formula": "Ca5Sb3", "space_group": "Pnma", "share_of_atoms": 0.5, "formation_energy_eV_per_atom": -1.196, "structure_is_from": "the Materials Project"}], "energy_above_that_mixture_meV_per_atom": 12}, "structure": {"cell": {"a": 9.084, "c": 6.997}, "sites": [["Ca", "3f", 0.2505, 0, 0], ["Ca", "3g", 0.7488, 0, 0.5], ["Ca", "4h", "1/3", "2/3", 0.2528], ["Bi", "3f", 0.6104, 0, 0], ["Sb", "3g", 0.3887, 0, 0.5]], "relaxed_in": "r²SCAN+rVV10", "before_relaxation": {"source": "a calculated one from the Alexandria database", "space_group": "P-62m", "cell": {"a": 9.17, "c": 7.048}, "sites": [["Ca", "3f", 0.2501, 0, 0], ["Ca", "3g", 0.7491, 0, 0.5], ["Ca", "4h", "1/3", "2/3", 0.2533], ["Bi", "3f", 0.6097, 0, 0], ["Sb", "3g", 0.3893, 0, 0.5]]}}, "notes_on_the_results": {"notes": ["The states at the Fermi level are averaged over about 0.1 eV. Its bands overlap so little that this average may be what gives it most of them, so they and the Sommerfeld coefficient are only rough.", "The relaxed crystal is itself among the listed phases, one from Alexandria.", "The magnetic order is undecided, since a rougher run with opposed spins, which are slight within the atomic spheres, ended near or below parallel spins and wasn't followed up. DFT often gives a metal weak moments that the real one lacks, so this one's may not be real.", "It has no gap, as the valence and conduction bands overlap, by at least 0.20 eV.", "With spin–orbit coupling it has no gap, as the valence and conduction bands, of both spins together, overlap by at least 0.13 eV. Without it there is none, as they overlap by at least 0.20 eV. The two overlaps come from different k-points, so a change in them needn't all be the coupling's.", "Its bands, in r²SCAN+rVV10, touch or overlap only slightly, and that functional can close a real gap."]}, "run_times": {"relaxation_and_ground_state": ["The learned potential PET-MAD, first guess at the structure, which DFT may not use (16 atoms): 24 s on 4 vCPUs (AMD EPYC).", "Our DFT code, r²SCAN+rVV10 single point, 2 runs (16 atoms): 22 s (80 k-points, light settings) and 34 s (36 k-points, spin-polarised) on 4 vCPUs (AMD EPYC).", "Our DFT code, r²SCAN+rVV10 single point, 10 runs: from 11 s (16 atoms, 80 k-points, spin-polarised, light settings) to 31 s (32 atoms, 40 k-points, spin-polarised, light settings) on 16 vCPUs (AMD EPYC), summing to 3.0 min.", "Our DFT code, r²SCAN+rVV10 relaxation, 3 runs (16 atoms, 5 steps): from 19 s (96 k-points) to 34 s (252 k-points) on 16 vCPUs (AMD EPYC), summing to 85 s.", "Our DFT code, r²SCAN+rVV10 single point with band energies, 4 runs (16 atoms, 252 k-points, spin-polarised): from 34 s (bands at 10 k-points) to 68 s (bands at 68 k-points) on 16 vCPUs (AMD EPYC), summing to 3.0 min.", "Our DFT code, r²SCAN+rVV10 single point with density of states (16 atoms, 80 k-points, 640-point k-mesh for the density of states, spin-polarised): 39 s on 16 vCPUs (AMD EPYC).", "Our DFT code, r²SCAN+rVV10+SOC single point with density of states (16 atoms, 80 k-points, 640-point k-mesh for the density of states): 2.0 min on 16 vCPUs (AMD EPYC).", "Our DFT code, r²SCAN+rVV10+SOC single point with band energies (16 atoms, 80 k-points, bands at 14 k-points): 58 s on 16 vCPUs (AMD EPYC).", "Together these used 3.1 vCPU-hours."]}}